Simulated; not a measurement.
{"formula": "YAl", "space_group": "Pm-3m", "property": "optical response and colour of a metal", "method": {"name": "r²SCAN", "program": "dft", "known_error": "In our tests on 21 metals, its reflectance near 633 nm missed the measured one by 4 percentage points in the median, but by 19 to 28 in copper, TiN and AuAl₂, and in an earlier test by 38 in VN."}, "notes": ["The spectrum is that of independent particles, without local fields or spin–orbit coupling. The free electrons' damping isn't calculated, but taken as 0.1 eV. The transitions between bands are smeared by 0.1 eV, and their lifetimes, which would smooth peaks and dips, are left out.", "A reflectance is a flat surface's at normal incidence, and the colour is that of its mirror reflection in daylight. They and ε are means over polarisations. The film is free-standing and has that mean ε, and the sunlight is AM1.5G. The sphere is far smaller than the wavelength, and a value for a range is a mean over photon energy. The dip is the lowest clear local minimum from 390 to 750 nm, and its place is only rough.", "The lowest plasmon is taken as the first energy at which ε₁ rises through zero with an ε₂ under 2, or under 5 if that zero is sharp. The strongest peak of energy loss can lie far higher. Over 8 eV ε₁ often grazes zero, so the plasmon can be many eV wide, and another zero could have counted. Its energy hasn't been tested against measurement.", "The remaining notes are on the crystal's structure and ground state.", "A real form can lie above another if it is made at high pressure or temperature. DFT can also misrank two forms, as r²SCAN puts rutile above anatase, and hcp Co above bcc."], "values": {"unscreened_plasma_energy_of_free_electrons_eV": 3.77, "lowest_plasmon_eV": 13.7, "interband_onset_eV": 0.43, "reflectance_percent": {"450 nm": 58, "550 nm": 63, "633 nm": 62, "650 nm": 62}, "permittivity_at_633_nm": {"ε1": -1.7, "ε2": 33}, "dip_in_reflectance": {"wavelength_nm": 460, "reflectance_percent": 58}, "interband_ε2": {"0.5 eV": 2.1, "0.75 eV": 8.0, "1 eV": 13, "1.25 eV": 27, "1.5 eV": 44, "2 eV": 31, "3 eV": 16, "5 eV": 3.8}, "plasmonic_quality_−ε1/ε2_at_633_nm": 0.05, "colour_CIELAB": {"L*": 83, "a*": -1, "b*": 3, "C*": 3}, "sunlight_absorbed_by_an_opaque_piece_percent": 42, "daylight_through_a_10_nm_film_percent": 15, "absorption_of_a_small_sphere_in_water_um2_per_um3": {"400 to 700 nm": 12, "700 to 1350 nm": 2.5}, "mean_interband_ε2_from_800_to_2500_nm": 19}, "structure": {"cell": {"a": 3.602}, "sites": [["Y", "1a", 0, 0, 0], ["Al", "1b", 0.5, 0.5, 0.5]], "relaxed_in": "r²SCAN", "starting_structure": "a calculated one from the Materials Project"}, "ground_state": {"method": "r²SCAN", "program": "dft", "energy_above_hull_meV_per_atom": 41, "magnetic_order": "none"}, "notes_on_the_results": {"notes": ["The mean ε₁ first rises through zero at 0.63 eV, but with an ε₂ of 11 that is too damped to count as a plasmon. The lowest zero that is sharp, or has little loss, is the plasmon at 13.70 eV.", "Up to 8 eV, the mean ε₂ of the transitions between bands has local peaks of 44 at 1.6 eV and 7.4 at 6.7 eV. It first reaches 1 at 0.43 eV. A clear window, in which it stays under 1 just above the plasmon, is looked for only where the plasmon lies under 5 eV.", "Between 0.5 and 5 eV, a small sphere of it in water absorbs with its most prominent peak at 3.56 eV, where its cross-section for each volume is 42 μm² per μm³ and ε is −4.2 + 9.1i. By 5 eV that cross-section has risen further, to 139. The sphere's plasmon needs ε₁ near −3.5 and a small ε₂.", "The remaining notes are on the crystal's structure and ground state.", "The crystal lies 41 meV per atom above another structure of this formula, one built by analogy with a form of TbAl, in space group Pbcm."]}, "run_times": {"this_property": ["r²SCAN single point with independent-particle optics (2 atoms, 1,372 k-points, 19 empty bands): 9 s on 4 vCPUs (AMD EPYC)."]}}